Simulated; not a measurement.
{"subject": "Diffusion of Br along the coincidence interface of Cu(111) with N-terminated TiN(111)", "series": ["Solutes and the host's own atoms diffusing along the coincidence interface of Cu(111) with N-terminated TiN(111), in which the moving element changes", "Diffusion of Br along interfaces of Cu (fcc), in which the liner or cap changes"], "method": "Plane-wave PAW r²SCAN, at a cutoff of 510 eV, with no spin–orbit coupling, zero-point energy, tunnelling or entropy. The periodic cell has 147 sites and one defect, 8.8 Å from its images. Its size is fixed, as are the atoms at its second interface, 14.0 Å away through the Cu and 8.9 Å on the other side. The perfect crystal's cell has 108 sites, and meshes that are about as dense. A learned potential proposed the defect's forms and the hops between them, some of several atoms at once, from 4.5 Å into the Cu, where heights are negative, to 1.0 Å beyond the interface. The guest wasn't tried on the sites of the TiN or inside that, where it may lie lower. An optimiser of ours then relaxed on r²SCAN's forces the forms that might be lowest, and the forms and saddles of the lowest routes, aiming at 0.03 eV/Å, on 6 k-points and with a Gaussian smearing of 0.25 eV. Those runs had no spin. Hops in which atoms pass from site to site in a ring round the cell were left out. Each relaxed hop was traced from end to end, in steps that move no atom by more than about 1 Å, so a short one may have no points but its ends and its top. No frequencies were calculated. Each energy is a single point on 36 k-points, with a search for lower electronic states, extrapolated from a smearing of 0.15 eV. There the program solves a few k-points and interpolates to the rest, and the search's trials take a coarser mesh. The other methods are such single points on r²SCAN's deciding structures, on 36 k-points, scaled to their own volume of Cu: PBEsol (480 eV, lengths × 0.9964) and RPBE (480 eV, lengths × 1.0269). Lengths, charges and moments are r²SCAN's. A route is a chain of hops that carries Br on without end, at least partly along the named direction, and its migration barrier is its highest point over that defect's lowest form. A guest and its vacancy or extra atom travel together, within about half the cell's width, so routes on which they part are left out. Each activation energy counts from the lowest state in its own cell, so where the interface binds the mover it can have a higher one than the crystal and still carry more. An activation energy adds the cost of forming that defect from the lowest state of Br in the same cell, with the host's atoms taken from or given to the perfect crystal.", "known_errors": "In random cases without a gap, a second search, twice as hard and on another potential, changed the easiest direction's value by 0.03 eV on average (2% of the mean value), and by over 0.1 eV in 4 of 32, and the other direction's by 0.02 eV on average (1% of the mean value), and by over 0.1 eV in 3 of 32. In tests, mostly of metals' grain boundaries, a new search in a cell of about twice the area changed the easiest direction's value by 0.15 eV on average (8% of the mean value), and by over 0.1 eV in 7 of 12, and the other direction's by 0.13 eV on average (6% of the mean value), and by over 0.1 eV in 3 of 11. One ordered boundary or interface at 0 K isn't a real one, which is more disordered and has many routes.", "lab_check": "This sort missed its lab check, of activation energies along wires' interfaces. Differences between liners or caps were off by 0.39 eV, or 128% of their measured size. Real liners and caps are often amorphous, and ours are crystals.", "clean_interface": {"method": "r²SCAN", "surface_cells_of_wire_and_partner": [4, 3], "angle_between_their_shortest_lattice_vectors_deg": 30.0, "wire_strain_percent": 0, "partner_principal_strains_percent": [-2.4, -2.4], "wire_thickness_A": 14.0, "partner_thickness_A": 8.9, "wire_atoms_in_a_full_layer": 12, "wire_atoms_added_at_the_interface": 0, "wires_outer_layers": [{"atoms": 12, "spacing_from_the_partners_first_layer_A": 1.69}], "pairs_across_the_interface": {"Cu-N": {"shortest_A": 1.9, "within_2.44_A": {"pairs_per_nm2": 31.6, "mean_A": 2.13}}, "Cu-Ti": {"shortest_A": 2.81, "within_3.5_A": {"pairs_per_nm2": 27.1, "mean_A": 3.06}}}, "work_of_separation_J_m2": 2.07, "work_of_parting_one_layer_within_the_wire_J_m2": 3.47, "found_by": "learned potentials' searches over translations and the number of the wire's atoms, with the lowest forms relaxed in r²SCAN. The orientation and termination were chosen, and the interface was kept sharp."}, "in_the_perfect_crystal": [{"defect": "Br on a site", "searched": {"PET-MAD": {"starts": 5, "forms": 1}, "r²SCAN": {"forms": 1}}, "forms": [{"form": "A", "Br": {"neighbours_A": {"Cu": [2.64, 2.64, 2.64, 2.64, 2.64, 2.64, 2.64, 2.64, 2.64, 2.64, 2.64, 2.64]}, "next_atom_beyond_those_A": 3.6, "Voronoi_volume_A3": 13.0, "from_the_nearest_Cu_site_A": 0.0, "Bader_charge_e": -0.46}, "over_the_lowest_form_eV": {"r²SCAN": 0.0}}], "lowest_form_over_the_lowest_state_of_Br_here_eV": {"r²SCAN": 0.0, "PBEsol": 0.0, "RPBE": 0.0}}, {"defect": "Br in place of Cu, with one Cu vacancy", "searched": {"PET-MAD": {"starts": 20, "forms": 5, "paths": 9}, "r²SCAN": {"forms": 2, "paths": 2, "further_tops_looked_at": 1}}, "forms": [{"form": "A", "Br": {"neighbours_A": {"Cu": [2.43, 2.43, 2.43, 2.44, 2.69, 2.7]}, "next_atom_beyond_those_A": 3.02, "Voronoi_volume_A3": 15.3, "from_the_nearest_Cu_site_A": 0.75, "Bader_charge_e": -0.44}, "emptiest_Cu_site_before_it_was_emptied": {"neighbours_A": {"Cu": [2.53, 2.53, 2.53, 2.53, 2.53, 2.53, 2.53, 2.53, 2.53, 2.53, 2.53, 2.53]}, "next_atom_beyond_those_A": 3.58, "Voronoi_volume_A3": 11.4}, "nearest_atom_to_that_site_now_A": 1.78, "Br_to_that_A": 1.78, "over_the_lowest_form_eV": {"r²SCAN": 0.0}}, {"form": "B", "Br": {"neighbours_A": {"Cu": [2.63, 2.63, 2.63, 2.63, 2.63, 2.63, 2.63, 2.64, 2.64, 2.64, 2.66, 2.66]}, "next_atom_beyond_those_A": 3.58, "Voronoi_volume_A3": 13.0, "from_the_nearest_Cu_site_A": 0.01, "Bader_charge_e": -0.46}, "emptiest_Cu_site_before_it_was_emptied": {"neighbours_A": {"Cu": [2.53, 2.53, 2.53, 2.53, 2.53, 2.53, 2.53, 2.53, 2.53, 2.53, 2.53, 2.53]}, "next_atom_beyond_those_A": 3.58, "Voronoi_volume_A3": 11.4}, "nearest_atom_to_that_site_now_A": 2.41, "Br_to_that_A": 4.37, "over_the_lowest_form_eV": {"r²SCAN": 0.77}}], "lowest_form_over_the_lowest_state_of_Br_here_eV": {"r²SCAN": 0.37, "PBEsol": 0.56, "RPBE": 0.32}, "main_hops": [{"hop": 1, "between_forms": ["A", "A"], "atoms_that_move_A": [["Br", 1.03]], "Br_at_the_top": {"neighbours_A": {"Cu": [2.4, 2.4, 2.4, 2.41]}, "next_atom_beyond_those_A": 2.84, "Voronoi_volume_A3": 15.7, "Bader_charge_e": -0.44}, "top_over_its_two_ends_eV": {"r²SCAN": [0.02, 0.02]}, "top_over_the_lowest_form_eV": {"r²SCAN": 0.02}}, {"hop": 2, "between_forms": ["A", "B"], "atoms_that_move_A": [["Cu", 2.42]], "Cu_at_the_top": {"neighbours_A": {"Cu": [2.32, 2.34, 2.36, 2.38]}, "next_atom_beyond_those_A": 2.63, "Voronoi_volume_A3": 14.4, "Bader_charge_e": 0.08}, "top_over_its_two_ends_eV": {"r²SCAN": [1.07, 0.3]}, "top_over_the_lowest_form_eV": {"r²SCAN": 1.07}}], "lowest_route_in_any_direction": {"hops_in_a_repeat": 7, "repeat_A": 2.53, "highest_hop": 2, "migration_barrier_eV": {"r²SCAN": 1.07, "PBEsol": 1.03, "RPBE": 0.93}}}, {"defect": "Br as an interstitial, or on a site beside an interstitial Cu atom", "not_calculated": "The learned potential put this defect's forms, and any routes that it found, over 1 eV above another's."}], "at_the_interface": [{"defect": "Br on a site", "searched": {"PET-MAD": {"starts": 20, "forms": 4}, "r²SCAN": {"forms": 3}}, "forms": [{"form": "A", "Br": {"height_A": -1.32, "neighbours_A": {"Cu": [2.38, 2.39, 2.4, 2.6, 2.6, 2.63, 2.65, 2.67, 2.69], "N": [2.7, 2.7]}, "next_atom_beyond_those_A": 3.31, "Voronoi_volume_A3": 12.6, "from_the_nearest_Cu_site_A": 0.51, "Bader_charge_e": -0.4}, "over_the_lowest_form_eV": {"r²SCAN": 0.0}}, {"form": "B", "Br": {"height_A": -1.27, "neighbours_A": {"N": [2.39], "Cu": [2.41, 2.41, 2.41, 2.64, 2.64, 2.64, 2.67, 2.67, 2.67]}, "next_atom_beyond_those_A": 3.37, "Voronoi_volume_A3": 12.4, "from_the_nearest_Cu_site_A": 0.31, "Bader_charge_e": -0.4}, "over_the_lowest_form_eV": {"r²SCAN": 0.02}}], "lowest_form_over_the_lowest_state_of_Br_here_eV": {"r²SCAN": 0.31, "PBEsol": 0.15, "RPBE": 0.41}}, {"defect": "Br in place of Cu, with one Cu vacancy", "searched": {"PET-MAD": {"starts": 96, "forms": 57, "paths": 101}, "r²SCAN": {"forms": 10, "paths": 6, "further_tops_looked_at": 1}}, "forms": [{"form": "A", "Br": {"height_A": -2.26, "neighbours_A": {"Cu": [2.38, 2.41, 2.42, 2.45, 2.67, 2.73, 2.99]}, "next_atom_beyond_those_A": 3.05, "Voronoi_volume_A3": 15.0, "from_the_nearest_Cu_site_A": 0.79, "Bader_charge_e": -0.43}, "emptiest_Cu_site_before_it_was_emptied": {"height_A": -0.81, "neighbours_A": {"N": [2.17, 2.18]}, "next_atom_beyond_those_A": 2.51, "Voronoi_volume_A3": 10.9}, "nearest_atom_to_that_site_now_A": 1.77, "Br_to_that_A": 1.77, "over_the_lowest_form_eV": {"r²SCAN": 0.0}}, {"form": "B", "Br": {"height_A": -1.28, "neighbours_A": {"Cu": [2.29, 2.41, 2.43, 2.48], "N": [2.48]}, "next_atom_beyond_those_A": 2.73, "Voronoi_volume_A3": 14.5, "from_the_nearest_Cu_site_A": 0.85, "Bader_charge_e": -0.36}, "emptiest_Cu_site_before_it_was_emptied": {"height_A": -0.81, "neighbours_A": {"N": [2.17, 2.18]}, "next_atom_beyond_those_A": 2.51, "Voronoi_volume_A3": 10.9}, "nearest_atom_to_that_site_now_A": 1.96, "Br_to_that_A": 1.96, "over_the_lowest_form_eV": {"r²SCAN": 0.02}}, {"form": "C", "Br": {"height_A": -1.28, "neighbours_A": {"Cu": [2.29, 2.45, 2.47, 2.5, 2.56, 2.81, 2.9], "N": [2.53, 2.92]}, "next_atom_beyond_those_A": 3.08, "Voronoi_volume_A3": 14.3, "from_the_nearest_Cu_site_A": 0.68, "Bader_charge_e": -0.37}, "emptiest_Cu_site_before_it_was_emptied": {"height_A": -0.81, "neighbours_A": {"N": [2.17, 2.18]}, "next_atom_beyond_those_A": 2.51, "Voronoi_volume_A3": 10.9}, "nearest_atom_to_that_site_now_A": 2.13, "Br_to_that_A": 2.13, "over_the_lowest_form_eV": {"r²SCAN": 0.02}}, {"form": "D", "Br": {"height_A": -1.31, "neighbours_A": {"Cu": [2.29, 2.4, 2.47, 2.47, 2.56], "N": [2.57]}, "next_atom_beyond_those_A": 2.83, "Voronoi_volume_A3": 14.2, "from_the_nearest_Cu_site_A": 0.68, "Bader_charge_e": -0.37}, "emptiest_Cu_site_before_it_was_emptied": {"height_A": -0.81, "neighbours_A": {"N": [2.17, 2.18]}, "next_atom_beyond_those_A": 2.51, "Voronoi_volume_A3": 10.9}, "nearest_atom_to_that_site_now_A": 2.13, "Br_to_that_A": 2.13, "over_the_lowest_form_eV": {"r²SCAN": 0.05}}, {"form": "E", "Br": {"height_A": -1.27, "neighbours_A": {"Cu": [2.29, 2.41, 2.48, 2.49, 2.57], "N": [2.41]}, "next_atom_beyond_those_A": 2.9, "Voronoi_volume_A3": 14.1, "from_the_nearest_Cu_site_A": 0.54, "Bader_charge_e": -0.37}, "emptiest_Cu_site_before_it_was_emptied": {"height_A": -0.81, "neighbours_A": {"N": [2.17, 2.18]}, "next_atom_beyond_those_A": 2.51, "Voronoi_volume_A3": 10.9}, "nearest_atom_to_that_site_now_A": 2.12, "Br_to_that_A": 2.12, "over_the_lowest_form_eV": {"r²SCAN": 0.06}}], "lowest_form_over_the_lowest_state_of_Br_here_eV": {"r²SCAN": 0.0, "PBEsol": 0.0, "RPBE": 0.0}, "main_hops": [{"hop": 1, "between_forms": ["D", "E"], "atoms_that_move_A": [["Cu", 2.69], ["Br", 1.92]], "Br_at_the_top": {"height_A": -1.31, "neighbours_A": {"Cu": [2.32, 2.39, 2.4, 2.54, 2.57, 2.62, 2.82, 2.88], "N": [2.7, 2.88, 2.91]}, "next_atom_beyond_those_A": 3.16, "Voronoi_volume_A3": 13.3, "Bader_charge_e": -0.39}, "top_over_its_two_ends_eV": {"r²SCAN": [0.68, 0.68]}, "top_over_the_lowest_form_eV": {"r²SCAN": 0.74}}, {"hop": 2, "between_forms": ["D", "B"], "atoms_that_move_A": [["Cu", 2.94]], "Cu_at_the_top": {"height_A": -0.8, "neighbours_A": {"N": [1.94], "Cu": [2.32, 2.36], "Br": [2.37]}, "next_atom_beyond_those_A": 2.65, "Voronoi_volume_A3": 13.8, "Bader_charge_e": 0.43}, "top_over_its_two_ends_eV": {"r²SCAN": [0.73, 0.76]}, "top_over_the_lowest_form_eV": {"r²SCAN": 0.78}}], "lowest_route_along_[-101]": {"hops_in_a_repeat": 7, "repeat_A": {"[-101]": 2.53, "[1-21]": 4.38}, "highest_hop": 2, "migration_barrier_eV": {"r²SCAN": 0.78, "PBEsol": 1.09, "RPBE": 0.52}}, "lowest_route_along_[1-21]": {"hops_in_a_repeat": 7, "repeat_A": {"[-101]": 2.53, "[1-21]": 4.38}, "highest_hop": 2, "migration_barrier_eV": {"r²SCAN": 0.78, "PBEsol": 1.09, "RPBE": 0.52}}}, {"defect": "Br as an interstitial, or on a site beside an interstitial Cu atom", "not_calculated": "The learned potential put this defect's forms, and any routes that it found, over 1 eV above another's."}], "result": {"in the perfect crystal": {"carried_in_r²SCAN_by": "Br in place of Cu, with one Cu vacancy", "activation_energy_eV": {"r²SCAN": 1.44, "PBEsol": 1.59, "RPBE": 1.25}}, "along [-101]": {"carried_in_r²SCAN_by": "Br in place of Cu, with one Cu vacancy", "activation_energy_eV": {"r²SCAN": 0.78, "PBEsol": 1.09, "RPBE": 0.52}}, "along [1-21]": {"carried_in_r²SCAN_by": "Br in place of Cu, with one Cu vacancy", "activation_energy_eV": {"r²SCAN": 0.78, "PBEsol": 1.09, "RPBE": 0.52}}, "segregation_energy_eV_negative_if_bound": {"r²SCAN": -0.42, "PBEsol": -0.18, "RPBE": -0.7}, "easiest_top_over_the_lowest_state_in_the_perfect_crystal_eV": {"r²SCAN": 0.36, "PBEsol": 0.92, "RPBE": -0.18}, "easiest_direction_less_the_perfect_crystal_eV": {"r²SCAN": -0.66, "PBEsol": -0.5, "RPBE": -0.73}, "agreement": "The methods agree on the sign. In r²SCAN, PBEsol and RPBE the activation energy is lower along the interface. They span 0.23 eV, or 32% of the largest.", "with_the_segregation_energy_counted": {"about": "That difference plus the segregation energy is the change in the activation energy of the flux of Br, while it's dilute and in equilibrium with the perfect crystal. A strongly bound one soon fills its sites, and then gains less.", "easiest_direction_less_the_perfect_crystal_eV": {"r²SCAN": -1.08, "PBEsol": -0.68, "RPBE": -1.43}, "agreement": "The methods agree on the sign. In r²SCAN, PBEsol and RPBE that flux has a lower activation energy along the interface. They span 0.75 eV, or 52% of the largest."}, "log10_rates": {"about": "The common logarithm of (kT/h) exp(−E/kT), per second, with that activation energy as E. The prefactor is assumed, and entropies and correlation are left out, so it may be off by a few powers of ten.", "at_100_C": {"easiest direction": {"r²SCAN": 2.4, "PBEsol": -1.8, "RPBE": 5.9, "spread": 7.7}, "perfect crystal": {"r²SCAN": -6.6, "PBEsol": -8.6, "RPBE": -4.0, "spread": 4.6}}, "at_400_C": {"easiest direction": {"r²SCAN": 7.3, "PBEsol": 5.0, "RPBE": 9.3, "spread": 4.3}, "perfect crystal": {"r²SCAN": 2.4, "PBEsol": 1.2, "RPBE": 3.8, "spread": 2.6}}}}, "structures": {"of": "Br in place of Cu, with one Cu vacancy, at the interface, relaxed in r²SCAN", "cell_A": [[7.5849, 4.3791, 0.0], [-7.5849, 4.3791, 0.0], [0.0, 0.0, 22.9093]], "interface_at_z_A": 11.45, "symbols": "Ti Ti Ti N N N Ti Ti Ti N N N Ti Ti Ti N N N Cu Cu Cu Cu Cu Cu Cu Cu Cu Cu Cu Cu N N N Ti Ti Ti N N N Ti Ti Ti N N N N N N Ti Ti Ti N N N Ti Ti Ti N N N N N N Ti Ti Ti N N N Ti Ti Ti N N N Cu Cu Cu Cu Cu Cu Cu Cu Cu Cu Cu Cu Cu Cu Cu Cu Cu Cu Cu Cu Cu Cu Cu Cu Cu Cu Cu Cu Cu Cu Cu Cu Cu Cu Cu Cu Cu Cu Cu Cu Cu Cu Cu Cu Cu Cu Cu Cu Cu Cu Cu Cu Cu Cu Cu Cu Cu Cu Cu Cu Cu Cu Cu Cu Cu Cu Cu Cu Cu Cu Br", "lowest_form_A": [[1.69, 2.92, 18.44], [1.68, 0.01, 18.44], [4.21, 1.46, 18.44], [-0.0, 2.92, 19.38], [5.05, 0.01, 19.52], [2.52, 1.47, 19.52], [-0.84, 7.3, 18.44], [-0.85, 4.39, 18.44], [1.68, 5.84, 18.44], [-2.53, 7.3, 19.38], [2.52, 4.38, 19.52], [-0.0, 5.84, 19.52], [4.22, 7.3, 18.44], [4.21, 4.39, 18.44], [6.73, 5.84, 18.44], [2.52, 7.3, 19.38], [7.58, 4.38, 19.52], [5.05, 5.84, 19.52], [-0.0, 2.92, 21.28], [1.27, 0.71, 21.13], [3.8, 0.76, 21.13], [2.5, 2.93, 21.13], [-2.53, 7.3, 21.28], [-1.26, 5.09, 21.13], [1.27, 5.14, 21.13], [-0.03, 7.31, 21.13], [2.52, 7.3, 21.28], [3.8, 5.09, 21.13], [6.33, 5.14, 21.13], [5.03, 7.31, 21.13], [0.0, 2.93, 12.42], [5.05, 0.01, 12.27], [2.51, 1.43, 12.25], [3.37, 0.01, 13.36], [0.85, 1.46, 13.32], [3.34, 2.93, 13.22], [1.68, 0.01, 14.67], [4.2, 1.47, 14.66], [1.69, 2.92, 14.65], [2.52, 1.47, 15.88], [-0.01, 2.92, 15.89], [5.05, 0.0, 15.9], [0.84, 1.46, 17.12], [3.36, 2.92, 17.12], [3.36, 0.01, 17.12], [-2.53, 7.3, 12.38], [2.52, 4.43, 12.27], [-0.02, 5.85, 12.29], [0.85, 4.39, 13.36], [-1.69, 5.84, 13.36], [0.83, 7.31, 13.35], [-0.85, 4.39, 14.67], [1.68, 5.85, 14.68], [-0.85, 7.31, 14.67], [-0.01, 5.85, 15.9], [-2.54, 7.3, 15.88], [2.53, 4.38, 15.89], [-1.69, 5.85, 17.12], [0.84, 7.31, 17.12], [0.84, 4.39, 17.12], [2.52, 7.31, 12.41], [7.57, 4.38, 12.26], [5.05, 5.85, 12.29], [5.89, 4.4, 13.36], [3.37, 5.85, 13.37], [5.89, 7.31, 13.35], [4.2, 4.38, 14.66], [6.74, 5.84, 14.67], [4.21, 7.31, 14.67], [5.05, 5.85, 15.9], [2.52, 7.31, 15.9], [7.57, 4.38, 15.89], [3.37, 5.84, 17.12], [5.89, 7.3, 17.12], [5.89, 4.39, 17.12], [1.27, 2.18, 0.31], [2.54, 0.01, 0.31], [5.06, -0.0, 0.27], [3.78, 2.19, 0.31], [2.54, 1.45, 2.37], [1.28, 3.64, 2.36], [-1.26, 3.65, 2.37], [0.01, 1.45, 2.36], [1.29, 0.71, 4.4], [0.02, 2.92, 4.42], [2.55, 2.91, 4.41], [3.82, 0.72, 4.41], [2.56, -0.04, 6.45], [1.29, 2.16, 6.44], [3.82, 2.17, 6.46], [5.08, -0.01, 6.47], [2.6, 1.31, 8.52], [-0.02, 1.39, 8.54], [-1.3, 3.65, 8.53], [3.71, 0.77, 10.69], [1.25, 0.75, 10.68], [-0.2, 2.88, 10.55], [-1.25, 6.56, 0.31], [0.01, 4.39, 0.32], [2.53, 4.38, 0.27], [1.25, 6.57, 0.31], [0.01, 5.83, 2.38], [-1.25, 8.02, 2.35], [-3.78, 8.02, 2.36], [-2.52, 5.83, 2.35], [-1.25, 5.1, 4.42], [-2.5, 7.29, 4.41], [0.02, 7.29, 4.42], [1.28, 5.1, 4.43], [0.01, 4.37, 6.48], [-1.23, 6.55, 6.49], [1.28, 6.54, 6.5], [2.57, 4.38, 6.43], [-1.22, 8.01, 8.55], [0.0, 5.84, 8.6], [-2.51, 5.81, 8.56], [-3.62, 8.05, 8.46], [-0.01, 7.33, 10.65], [1.21, 5.22, 10.82], [-1.34, 5.14, 10.65], [-2.57, 7.31, 10.5], [3.8, 6.56, 0.31], [5.07, 4.39, 0.31], [7.59, 4.38, 0.26], [6.31, 6.57, 0.31], [5.07, 5.84, 2.37], [3.81, 8.02, 2.35], [1.27, 8.02, 2.35], [2.54, 5.82, 2.36], [3.83, 5.1, 4.41], [2.55, 7.28, 4.42], [5.07, 7.29, 4.42], [6.35, 5.11, 4.41], [5.11, 4.38, 6.45], [3.83, 6.54, 6.5], [6.35, 6.57, 6.49], [7.62, 4.37, 6.47], [3.82, 8.01, 8.56], [5.08, 5.84, 8.63], [2.57, 5.86, 8.54], [1.26, 8.01, 8.55], [5.0, 7.31, 10.68], [6.27, 5.07, 10.67], [3.75, 5.12, 10.7], [2.51, 7.32, 10.51], [1.67, 3.43, 9.19]], "top_of_the_easiest_route_A": [[1.69, 2.92, 18.44], [1.68, 0.01, 18.44], [4.21, 1.46, 18.44], [-0.0, 2.92, 19.38], [5.05, 0.01, 19.52], [2.52, 1.47, 19.52], [-0.84, 7.3, 18.44], [-0.85, 4.39, 18.44], [1.68, 5.84, 18.44], [-2.53, 7.3, 19.38], [2.52, 4.38, 19.52], [-0.0, 5.84, 19.52], [4.22, 7.3, 18.44], [4.21, 4.39, 18.44], [6.73, 5.84, 18.44], [2.52, 7.3, 19.38], [7.58, 4.38, 19.52], [5.05, 5.84, 19.52], [-0.0, 2.92, 21.28], [1.27, 0.71, 21.13], [3.8, 0.76, 21.13], [2.5, 2.93, 21.13], [-2.53, 7.3, 21.28], [-1.26, 5.09, 21.13], [1.27, 5.14, 21.13], [-0.03, 7.31, 21.13], [2.52, 7.3, 21.28], [3.8, 5.09, 21.13], [6.33, 5.14, 21.13], [5.03, 7.31, 21.13], [-0.02, 2.94, 12.38], [5.03, 0.0, 12.35], [2.47, 1.44, 12.42], [3.34, 0.01, 13.33], [0.82, 1.47, 13.35], [3.34, 2.92, 13.38], [1.66, 0.01, 14.7], [4.2, 1.47, 14.68], [1.66, 2.94, 14.69], [2.51, 1.46, 15.91], [-0.02, 2.93, 15.9], [5.04, 0.01, 15.9], [0.83, 1.47, 17.12], [3.36, 2.93, 17.12], [3.36, 0.01, 17.13], [-2.57, 7.31, 12.38], [2.51, 4.41, 12.42], [-0.01, 5.88, 12.3], [0.83, 4.4, 13.31], [-1.72, 5.86, 13.31], [0.81, 7.3, 13.37], [-0.86, 4.4, 14.68], [1.66, 5.85, 14.69], [-0.86, 7.31, 14.68], [-0.02, 5.84, 15.9], [-2.54, 7.31, 15.91], [2.51, 4.39, 15.91], [-1.7, 5.85, 17.13], [0.83, 7.31, 17.12], [0.83, 4.39, 17.13], [2.49, 7.31, 12.38], [7.56, 4.37, 12.3], [5.06, 5.86, 12.34], [5.87, 4.4, 13.32], [3.36, 5.86, 13.34], [5.88, 7.32, 13.36], [4.2, 4.39, 14.69], [6.72, 5.84, 14.69], [4.2, 7.31, 14.69], [5.04, 5.85, 15.91], [2.52, 7.31, 15.91], [7.56, 4.39, 15.91], [3.36, 5.85, 17.13], [5.89, 7.31, 17.13], [5.89, 4.39, 17.13], [1.3, 2.17, 0.29], [2.57, 0.0, 0.3], [5.08, -0.01, 0.25], [3.81, 2.18, 0.29], [2.6, 1.43, 2.33], [1.34, 3.63, 2.32], [-1.2, 3.63, 2.33], [0.07, 1.43, 2.33], [1.37, 0.69, 4.37], [0.11, 2.89, 4.37], [2.63, 2.88, 4.36], [3.9, 0.68, 4.35], [2.67, -0.09, 6.38], [1.41, 2.13, 6.42], [3.94, 2.12, 6.37], [5.19, -0.07, 6.42], [1.33, 3.65, 8.44], [2.74, 1.23, 8.38], [0.16, 1.38, 8.49], [-1.15, 3.58, 8.59], [4.57, 0.29, 10.51], [1.52, 0.71, 10.7], [-0.0, 2.74, 10.51], [-1.23, 6.55, 0.29], [0.04, 4.38, 0.3], [2.56, 4.37, 0.25], [1.28, 6.56, 0.3], [0.06, 5.82, 2.34], [-1.19, 8.01, 2.32], [-3.73, 8.0, 2.31], [-2.46, 5.8, 2.32], [-1.16, 5.07, 4.38], [-2.42, 7.26, 4.34], [0.1, 7.27, 4.37], [1.36, 5.07, 4.37], [0.11, 4.34, 6.44], [-1.12, 6.53, 6.4], [1.39, 6.52, 6.41], [2.65, 4.33, 6.39], [-1.06, 7.93, 8.47], [0.2, 5.8, 8.49], [-2.29, 5.75, 8.43], [-3.54, 8.02, 8.31], [0.35, 7.18, 10.6], [2.85, 5.12, 10.65], [-0.65, 5.05, 10.61], [-2.19, 7.1, 10.5], [3.83, 6.54, 0.29], [5.09, 4.38, 0.3], [7.62, 4.37, 0.25], [6.34, 6.56, 0.3], [5.12, 5.81, 2.34], [3.86, 7.99, 2.32], [1.33, 8.01, 2.33], [2.59, 5.8, 2.32], [3.89, 5.06, 4.35], [2.63, 7.25, 4.36], [5.16, 7.26, 4.37], [6.43, 5.08, 4.37], [5.22, 4.33, 6.36], [3.95, 6.49, 6.38], [6.47, 6.54, 6.43], [7.73, 4.34, 6.42], [4.0, 7.89, 8.45], [5.27, 5.71, 8.43], [2.7, 5.83, 8.41], [1.41, 7.98, 8.5], [5.02, 6.63, 10.57], [6.63, 4.85, 10.56], [2.73, 7.42, 10.46], [2.85, 2.8, 10.15]]}, "run_times": ["search for forms and paths on the learned potential PET-MAD, 13 runs (107 to 147 atoms): 2 to 3,303 s each on 8 vCPUs (AMD EPYC, Intel Xeon).", "search for forms and paths on the learned potential PET-MAD, 2 runs (146 to 148 atoms): 1,140 to 6,365 s each on 16 vCPUs (AMD EPYC, Intel Xeon).", "force constants on the learned potential PET-MAD, from which DFT's optimiser starts, 8 runs (146 to 147 atoms): 46 to 169 s each on 8 vCPUs (AMD EPYC, Intel Xeon).", "r²SCAN relaxations of forms, paths and saddles in the DFT code, 8 runs (146 to 147 atoms): 14 to 125 s each on one H100.", "r²SCAN single point, with a search for lower electronic states, in the DFT code, 16 runs (107 to 147 atoms): 42 to 54 s each on one H100.", "PBEsol stresses of the perfect crystal, for its lattice, in the DFT code (1 atoms): 4 s on 16 vCPUs (AMD EPYC).", "PBEsol single point, with a search for lower electronic states, in the DFT code, 11 runs (107 to 147 atoms): 23 to 39 s each on one H100.", "RPBE stresses of the perfect crystal, for its lattice, in the DFT code (1 atoms): 5 s on 16 vCPUs (AMD EPYC).", "RPBE single point, with a search for lower electronic states, in the DFT code, 11 runs (107 to 147 atoms): 24 to 43 s each on one H100.", "r²SCAN relaxations of forms, paths and saddles in the DFT code, 5 runs (107 to 108 atoms): 195 to 610 s each on 8 vCPUs (AMD EPYC 9755)."]}